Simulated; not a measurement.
{"film": "amorphous In–Ga–Zn oxide (In:Ga:Zn = 1:2:1)", "defect": "an added O₂ molecule", "series": "O₂ molecules in amorphous In–Ga–Zn oxide (In:Ga:Zn = 1:2:1), from site to site", "method": "Plane-wave PAW DFT in our DFT code, at the one k-point (¼, ¼, ¼) and at the film's own fixed lattice. r²SCAN found the structures, with the middle of a smooth cutoff at 330 eV in the searches and then at 540 eV. HSE06, DD-PBE0 and HISS are single points at those structures, at 510 eV. DD-PBE0 has 1/ε∞ = 0.287 of exact exchange, by the film's calculated ε∞, and HISS is a double range-separated hybrid. An even number of electrons was relaxed without spin, and then tested for a lower magnetic state in r²SCAN, but not in the hybrids. \"HSE06, relaxed\" is no single point, but has each structure converged again in HSE06. At each charge DFT relaxed starting structures about the site. Where a first round of those gave a form of the wanted sort, with an even number of electrons, a learned potential proposed more. The lowest form of that sort was taken, which needn't be the lowest in the cell. Where hops were searched, it then settled, step by step, into any lower minimum that it reaches with its charge kept, either over less than 0.2 eV or, if that minimum is no hop away, by a way no higher than its lowest hop. The film wasn't annealed about it. The two added O stay bonded: as a molecule at 0, a superoxide at −1 and a peroxide at −2. Unlike other even forms, the molecule was relaxed with spin, as a triplet, and has to keep at least 1.4 of its spin of 2 on its own atoms. Two separate added O may lie lower, and so may the charge −4, as two oxide ions. The first starts lay within about 3.5 Å of the chosen O, and were followed wherever they relaxed to. No dispersion correction was added, which would lower a molecule's energy in the film. Its turning and rattling are treated as harmonic vibrations, which is crude in a wide void. A formation energy has the Fermi level at the same method's conduction edge, counts O from ½O₂ at rest, and has Kumagai and Oba's correction for a charge's images. A level (q/q′) is the Fermi level at which those charges' lowest forms tie. Unless they say otherwise, levels are counted from the same method's conduction edge in the perfect cell, with its atoms at rest, so a positive one is in the band. The valence edge is that cell's highest filled level, and a level under it means that the holes would rather be in the band. Two charges' forms may lie at different places, and what is calculated from both then includes the energy of that move. The edges are from a 2×2×2 mesh through Γ. Electrons that spread over more than a quarter of the atoms are the band's, and give no value. Atoms' charges and spins, lengths and harmonic wavenumbers are r²SCAN's, the last with all but the defect's own atoms held. A free energy adds the ideal gases, those atoms' modes and an O₂'s spin states, less the chosen O's three modes for each O of the film that those atoms include or replace, and no other change in the film's vibrations or edges. To see whether the glass itself had relaxed, each of r²SCAN's forms was undone and relaxed, which can miss a gain. A form one hop away wasn't, and may include one. It's the end of a hop that was recorded, and others may end lower. In, Ga and Zn count as bonded to O, F or N within 2.65, 2.35 and 2.5 Å, and to Cl within 0.35 more. Two anions are bonded within 2.1 Å, or 2.3 with Cl. A metal's count of O leaves out an added O₂. Its bond to O is broken or made if it passes that length by 0.15 Å on both sides. Coordinates are in Å from the middle of the defect's anions, or from the O that has most of a lone hole, as are a form's distances to the chosen site and to other forms. The film's change leaves out any atom that is added or taken out, with its bonds.", "film's_making": "The film is modelled by 8 cubic, periodic and stoichiometric cells of 171 atoms, with no surface and no hydrogen of their own. A learned potential cooled each from a melt, at 10 K/ps from 1,900 to 700 K, at no pressure. r²SCAN relaxed the cells to zero pressure, though a cube keeps a shear stress of about 1 GPa, and aged them: it put a vacancy (neutral, and +2) or a proton at each O, or a hydride beside each metal atom, relaxed, undid that and relaxed again, and kept any form that was over 0.04 eV lower with no O–O or metal–metal bond. A wider search can still find lower ones. A sputtered or ALD film isn't made so, and its structure may differ.", "known_errors": "At 30 sites of ten such defects in three compositions, r²SCAN's search was repeated with up to twice the starts and other random shakes. Of their 55 forms, 51 kept their energy within 0.05 eV. The other four differed by 0.3 to 0.5 eV (20 to 35% of r²SCAN's mean gap), two each way, so a search can miss a lower form. In cells four times as large, relaxed again in r²SCAN at the lower cutoff and with no new search, 55 formation energies moved by 0.13 eV, and 39 levels by 0.12 (root mean squares; both about 9% of that gap). Those of charged added O, of two holes and of two trapped electrons moved by up to 0.5. At the same structures, 16 r²SCAN levels differed in VASP by 0.04 eV, and 47 formation energies by 0.08 (root mean squares; 3 and 6% of that gap). From each method's conduction edge, 27 two-electron levels of added O, and of N, F or Cl in an O's place, lay on average 0.60 eV higher in r²SCAN than in the RPA with G₀W₀'s edge, and 0.42 higher in HSE06 (20 and 14% of G₀W₀'s gap). DD-PBE0's and HISS's differed from the RPA's by 2 and 4% of it (root mean squares).", "lab_check": "No energy or level of this defect in an amorphous film was compared with a measurement, so those and their trends with composition are unchecked. We found no sound measured energy of a peroxide of In, Ga or Zn. In crystals, the enthalpies of making Li₂O₂, SrO₂ and BaO₂ from their metals' oxides and O₂ were compared with measured ones, at 298 K and with r²SCAN's harmonic modes. HSE06's were too high by 0.29 eV for each added O (a root mean square; 49% of their size), which misses our bar of 0.2 eV, DD-PBE0's by 49%, HISS's by 41% and r²SCAN's by 27%. HSE06's changes between metals were off by 17% of the measured changes, within our bar of 50%. HSE06's gap of amorphous InGaZnO₄ is 21% under measured ones, and DD-PBE0's and HISS's are 8 to 9% over.", "cell": {"atoms": "In18 Ga36 Zn18 O99", "side_Å": 13.03, "film's_density_g/cm³": 5.66}, "site": "cell 5, site 112, an O that was chosen beside its cell's widest void", "cell's_gap_eV": {"r²SCAN": 1.58, "HSE06": 2.73, "DD-PBE0": 3.8, "HISS": 3.62, "HSE06, relaxed": 2.77}, "calculated_static_permittivity_in_the_correction": 12.2, "charges": [{"charge": "0", "starting_structures": "28", "it_is": "a triplet O₂ molecule", "bonds": ["O–O at 1.217 Å"], "its_anions": [{"atom": "O", "its_metals_(and_how_many_O_each_has)": "In at 2.59 Å (5 O)", "Bader_charge_e": -0.02, "spin": 0.93}, {"atom": "O", "its_metals_(and_how_many_O_each_has)": "In at 2.45 Å (5 O)", "Bader_charge_e": -0.12, "spin": 0.83}], "from_the_chosen_site_Å": 2.43, "film's_change": {"furthest_move": "O by 0.24 Å"}, "atoms_within_3.5_Å_xyz": "O 0.57 -0.16 0.14; O -0.57 0.16 -0.14; O 0.59 1.13 2.29; O 0.22 -0.91 -2.47; In -1.57 1.27 1.81; In 1.27 -2.22 -1.27; O -1.94 -0.76 2.09; Ga -0.73 0.60 -2.82; O 0.15 2.10 -2.16; O -0.64 3.09 0.79; O -0.01 -3.26 -0.15", "its_own_atoms'_wavenumbers_cm⁻¹": [1473, 301, 233, 143, 99, 79], "to_add_for_a_free_energy_eV": {"against": "0.2 bar of O₂", "100 °C": 0.63, "250 °C": 0.86}}, {"charge": "−1", "starting_structures": "14", "it_is": "a superoxide ion", "bonds": ["O–O at 1.335 Å"], "its_anions": [{"atom": "O", "its_metals_(and_how_many_O_each_has)": "Ga at 2.03 Å (3 O), In at 2.40 Å (5 O)", "Bader_charge_e": -0.48, "spin": 0.38}, {"atom": "O", "its_metals_(and_how_many_O_each_has)": "none", "Bader_charge_e": -0.3, "spin": 0.56}], "from_the_chosen_site_Å": 2.37, "film's_change": {"furthest_move": "O by 2.54 Å", "move_over_0.5_Å": "3 O, 1 Zn, 1 Ga and 1 In", "bonds_broken": "2 In–O, 1 Ga–O and 2 Zn–O", "bonds_made": "2 In–O, 1 Ga–O and 3 Zn–O"}, "atoms_within_3.5_Å_xyz": "O -0.13 0.65 0.00; O 0.13 -0.65 0.01; Ga 1.17 1.37 1.38; In -1.86 0.92 -1.66; Ga 0.20 -1.65 -2.14; O 2.55 0.25 1.19; O -1.50 -1.03 -2.25; Zn 2.85 -0.19 -0.68; O 1.82 -0.75 -2.19; O 2.11 1.76 -1.28; O 0.29 1.00 2.90; O -3.26 0.64 -0.23; Zn -0.24 -0.79 3.35", "its_own_atoms'_wavenumbers_cm⁻¹": [1144, 450, 283, 234, 161, 137], "of_which_the_images'_correction_in_r²SCAN_eV": 0.09, "to_add_for_a_free_energy_eV": {"against": "0.2 bar of O₂"}}, {"charge": "−2", "starting_structures": "40", "it_is": "a peroxide ion", "bonds": ["O–O at 1.510 Å"], "its_anions": [{"atom": "O", "its_metals_(and_how_many_O_each_has)": "Ga at 1.87 Å (3 O), In at 2.13 Å (5 O)", "Bader_charge_e": -0.78}, {"atom": "O", "its_metals_(and_how_many_O_each_has)": "Zn at 1.97 Å (3 O), In at 2.54 Å (5 O)", "Bader_charge_e": -0.67}], "from_the_chosen_site_Å": 2.68, "film's_change": {"furthest_move": "O by 2.51 Å", "move_over_0.5_Å": "1 O, 1 Zn, 1 Ga and 1 In", "bonds_broken": "2 In–O, 1 Ga–O and 1 Zn–O", "bonds_made": "2 In–O, 1 Ga–O and 1 Zn–O"}, "atoms_within_3.5_Å_xyz": "O 0.21 0.69 -0.21; O -0.21 -0.69 0.21; Ga 1.53 1.03 1.08; In -1.25 0.54 -1.75; Zn -0.67 -0.72 2.13; O 0.60 0.70 2.61; O 2.88 -0.16 0.92; O -1.04 -1.40 -2.49; O -2.97 0.36 -0.70; Ga 0.63 -2.07 -2.46; O 2.63 1.39 -1.62; Zn 3.26 -0.52 -0.94; O 2.22 -1.15 -2.43", "its_own_atoms'_wavenumbers_cm⁻¹": [850, 626, 399, 229, 168, 117], "highest_filled_Kohn–Sham_level,_where_it's_over_the_valence_edge_and_lies_at_the_defect,_from_the_conduction_edge_eV": {"r²SCAN": -0.54, "HSE06": -1.76, "DD-PBE0": -2.86, "HISS": -2.83, "HSE06, relaxed": -1.71}, "of_which_the_images'_correction_in_r²SCAN_eV": 0.44, "to_add_for_a_free_energy_eV": {"against": "0.2 bar of O₂", "100 °C": 0.72}}], "between_the_charges'_forms_in_r²SCAN_Å": {"0 and −1": 3.9, "0 and −2": 3.8, "−1 and −2": 0.6}, "note_on_the_runs": "A run of rough relaxations has up to four, with the time of all and the steps of the longest.", "run_times": ["rough r²SCAN relaxations of a search, in our DFT code, 8 runs (171 to 173 atoms): 49 to 2,142 s each on 8 vCPUs (AMD EPYC, Intel Xeon).", "rough r²SCAN relaxations of a search, in our DFT code, 29 runs (171 to 173 atoms): 67 to 2,923 s each on 4 vCPUs (AMD EPYC, Intel Xeon).", "relaxations with a learned potential, and not DFT, 2 runs (173 atoms): 4 to 8 s each on one shared H100.", "r²SCAN relaxation and single point, in our DFT code (173 atoms): 1,887 s on 16 vCPUs (Intel Xeon).", "single points in HSE06, DD-PBE0, HISS, with the search for lower states, in our DFT code, 3 runs (173 atoms): 43 to 353 s each on one H100.", "HSE06 relaxation and single point, in our DFT code, 3 runs (173 atoms): 25 to 116 s each on one H100.", "r²SCAN force constants by finite differences, in our DFT code, 4 runs (171 to 173 atoms): 356 to 2,865 s each on 8 vCPUs (AMD EPYC, Intel Xeon).", "r²SCAN relaxation and single point, in our DFT code, 5 runs (171 to 173 atoms): 277 to 1,061 s each on 8 vCPUs (AMD EPYC, Intel Xeon).", "the molecule O₂ in each method, in our DFT code (2 atoms): 88 s on one H200.", "single points in HSE06, DD-PBE0, HISS, with the search for lower states, in our DFT code (171 atoms): 51 s on one H200.", "HSE06 relaxation and single point, in our DFT code (171 atoms): 23 s on one H200.", "single points in r²SCAN, HSE06, DD-PBE0, HISS, with the search for lower states, in our DFT code (171 atoms): 123 s on one H200.", "single points in HSE06, with the search for lower states, in our DFT code (171 atoms): 34 s on one H200."]}